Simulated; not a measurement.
{"formula": "Zr2Pd2Au", "space_group": "Cmcm", "property": "surface energy and work function", "of": {"face": "(1 0 0)", "termination": "Pd, with Zr at 1.27 Å beneath it as cut"}, "method": {"name": "r²SCAN on a slab", "program": "dft", "known_error": "In our r²SCAN tests, work functions were 0.2 eV too low on average and up to 0.7 (37 faces of 16 crystals), and five elements' mean surface energies within 21% of measurement; compounds' are untested."}, "notes": ["The surface stress is rough: in our test on one face of a metal, it went from 0.8 to 1.9 N/m with the mesh and the thickness.", "The cut breaks 32.7 Pd–Pd (2.91 to 2.94 Å) and 16.4 Zr–Pd (2.83 Å) bonds per nm², for the two new faces together.", "The slab is bare and stoichiometric. A learned potential (PET-OMat) chose its cut and starting positions, from which r²SCAN relaxed it. A reconstruction may have been missed, and no other thickness was tried.", "The values leave out spin–orbit coupling."], "values": {"surface_energy_J_per_m2": 1.85, "work_function_eV": 4.71, "tensile_surface_stress_averaged_over_directions_N_per_m": 3.6, "outer_atoms_move_out_from_slab_middle_A": {"Pd": 0.05}}, "structure": {"cell": {"a": 14.987, "b": 4.981, "c": 4.907}, "sites": [["Zr", "8g", 0.1133, 0.2353, 0.25], ["Pd", "8g", 0.1982, 0.7271, 0.25], ["Au", "4c", 0, 0.7049, 0.25]], "relaxed_in": "r²SCAN", "starting_structure": "a calculated one, made by putting other elements into a structure from the Materials Project or the Crystallography Open Database and relaxing it with the learned potential PET-OMat", "slab": {"atoms": 20, "thickness_A": 15.0, "surface_cell": {"a": 4.91, "b": 4.98, "gamma": 90.0}}}, "ground_state": {"method": "r²SCAN", "program": "dft", "energy_above_hull_meV_per_atom": 37, "magnetic_order": "none"}, "notes_on_the_results": {"notes": ["Another cut of this face gives 1.77 J/m²."]}, "run_times": {"this_property": ["The learned potential PET-OMat, first guess at the structure, which DFT may not use (10 atoms): 14 s on 4 vCPUs (Intel Xeon).", "The learned potential PET-OMat, screening and relaxations of candidate slabs, 4 runs (at most 112 atoms): from 33 s (1 face) to 2.0 min (14 faces) on 16 vCPUs, summing to 3.9 min.", "r²SCAN relaxation in a fixed cell, 4 runs (cell with vacuum): from 28 s (20 atoms, 64 k-points, 5 steps) to 56 s (30 atoms, 64 k-points, 5 steps) on 16 vCPUs, summing to 2.7 min.", "r²SCAN single point, 4 runs: from 74 s (10 atoms, 1,694 k-points) to 1.8 min (30 atoms, 121 k-points, cell with vacuum) on 4 vCPUs, summing to 5.8 min.", "r²SCAN single point, 4 runs: from 29 s (20 atoms, 648 k-points) to 47 s (40 atoms, 72 k-points, cell with vacuum) on 16 vCPUs, summing to 2.5 min.", "Together these used 2.8 vCPU-hours.", "These runs were for 4 cuts of its faces together."]}}